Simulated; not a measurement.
{"formula": "La2OS2", "space_group": "P2_1/c", "property": "elastic stiffness", "method": {"name": "r²SCAN, from the stresses under strains of about 1% with the atoms relaxed, at 0 K", "program": "dft", "known_error": "In our tests of r²SCAN on semiconductors and insulators without moments, the bulk modulus was typically 6% from the measured one (167 crystals), and the shear modulus 4%, mostly too high (57)."}, "notes": ["The constants are the independent ones, in Voigt's notation, with x along a and y in the plane of a and b.", "The first three moduli are a polycrystal's, as Hill's means of Reuss's and Voigt's bounds, and they give the sound speeds and the Debye temperature. The hydrostatic bulk modulus is a single crystal's, in the limit of zero pressure. The minimum conductivity is Cahill's estimate of what vibrations alone would carry in the same solid fully disordered, at high temperature, and isn't the crystal's.", "An elastically stable crystal can still have unstable vibrations.", "The remaining notes are on the crystal's structure and ground state.", "The gap in r²SCAN is typically 20 to 30% too narrow, by our tests."], "caution": "The crystal's structure or ground state is in some doubt; see the notes after the results.", "structure": {"cell": {"a": 8.712, "b": 7.338, "c": 7.202, "beta": 98.09}, "sites": [["La", "4e", 0.083, 0.1306, 0.3098], ["La", "4e", 0.3606, 0.5558, 0.2474], ["O", "4e", 0.117, 0.0876, 0.65], ["S", "4e", 0.1717, 0.6522, 0.554], ["S", "4e", 0.421, 0.2269, 0.4731]], "relaxed_in": "r²SCAN", "starting_structure": "a calculated one from the Materials Project"}, "values": {"bulk_modulus_GPa": 80.7, "shear_modulus_GPa": 36.0, "young_modulus_GPa": 94.0, "poisson_ratio": 0.31, "elastically_stable": true, "elastic_constants_GPa": {"C11": 123, "C12": 63.8, "C13": 43.9, "C22": 123, "C23": 63.5, "C33": 141, "C44": 38.8, "C55": 28.9, "C66": 45.2, "C15": -4.7, "C25": 0.7, "C35": -1.3, "C46": -1.9}, "density_g_per_cm3": 5.22, "hydrostatic_bulk_modulus_GPa": 80.4, "bulk_modulus_bounds_GPa": [80.4, 80.9], "shear_modulus_bounds_GPa": [35.0, 36.9], "universal_anisotropy_index": 0.27, "bulk_over_shear_modulus": 2.24, "young_moduli_along_x_y_z_GPa": [87.7, 75.8, 107], "linear_compressibilities_along_x_y_z_per_TPa": [4.92, 3.53, 3.98], "longitudinal_sound_speed_km_per_s": 4.97, "transverse_sound_speed_km_per_s": 2.63, "mean_sound_speed_km_per_s": 2.94, "debye_temperature_K": 308, "minimum_lattice_thermal_conductivity_W_per_m_K": 0.71}, "ground_state": {"method": "r²SCAN", "program": "dft", "energy_above_hull_meV_per_atom": 0, "magnetic_order": "none"}, "notes_on_the_results": {"notes": ["The remaining notes are on the crystal's structure and ground state.", "Learned potentials relaxed some other structures of this formula and put them higher, and DFT didn't calculate them, so one may still be lower."]}, "run_times": {"this_property": ["r²SCAN relaxation in a fixed cell for the elastic constants, 9 runs (20 atoms, 40 k-points): from 15 s (3 steps) to 34 s (5 steps) on 16 vCPUs (AMD EPYC), summing to 3.6 min."]}}